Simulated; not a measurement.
{"formula": "BaSc(BO3)2", "space_group": "C2/c", "property": "electric field gradients and quadrupole couplings", "method": {"name": "r²SCAN", "program": "dft", "known_error": "In our tests on 74 crystals, none a known magnet or with a U, 83 quadrupole couplings lay typically 10% from the measured ones, but small ones can be far off, and in four salts with nearly degenerate d orbitals Fe's Mössbauer splittings were mostly 1.6 to 3 times too large."}, "notes": ["The gradients are for atoms at rest. Vzz is the tensor's principal value of largest size. A coupling is the size of eQVzz/h, for the isotope's tabulated quadrupole moment Q (Stone, IAEA, INDC(NDS)-0833, 2021). A site's number counts its element's sites in the structure's order.", "The gradients are those of the magnetic state, whose order, uneven filling of the orbitals or slight distortion can give a site a gradient or an asymmetry that the structure's symmetry forbids. Where it makes a site's atoms differ, the largest is given. An NQR line leaves out the hyperfine field of that order, which would split it.", "The remaining notes are on the crystal's structure and ground state.", "By the formula's charges, its anions' p bands have holes, which r²SCAN tends to spread too far. A real crystal would probably trap those, on single anions or between two, and so have a wider gap.", "r²SCAN can choose the wrong magnetic order, or give one to a crystal that really has none."], "structure": {"cell": {"a": 8.556, "b": 9.672, "c": 6.824, "beta": 108.71}, "sites": [["Ba", "4e", 0, 0.1201, 0.25], ["Sc", "4e", 0, 0.6875, 0.25], ["B", "8f", 0.2108, 0.4109, 0.2061], ["O", "8f", 0.0971, 0.3289, 0.0693], ["O", "8f", 0.1389, 0.1421, 0.6819], ["O", "8f", 0.1789, 0.4527, 0.7274]], "relaxed_in": "r²SCAN", "starting_structure": "a calculated one from the Alexandria database"}, "values": {"sites": {"Ba": {"Vzz_1e21_V_per_m2": 6.3, "asymmetry": 0.15, "isotope": "137Ba", "quadrupole_coupling_size_MHz": 36.0, "highest_NQR_line_MHz": 18.1}, "Sc": {"Vzz_1e21_V_per_m2": -2.37, "asymmetry": 0.47, "isotope": "45Sc", "quadrupole_coupling_size_MHz": 12.6, "highest_NQR_line_MHz": 2.64}, "B": {"Vzz_1e21_V_per_m2": 2.66, "asymmetry": 0.04, "Vzz_axis": "at 88° to its shortest bond (to O)", "isotope": "11B", "quadrupole_coupling_size_MHz": 2.61, "highest_NQR_line_MHz": 1.3}, "O1": {"Vzz_1e21_V_per_m2": -3.34, "asymmetry": 0.73, "isotope": "17O", "quadrupole_coupling_size_MHz": 2.07, "highest_NQR_line_MHz": 0.573}, "O2": {"Vzz_1e21_V_per_m2": 3.44, "asymmetry": 0.61, "isotope": "17O", "quadrupole_coupling_size_MHz": 2.13, "highest_NQR_line_MHz": 0.601}, "O3": {"Vzz_1e21_V_per_m2": -3.3, "asymmetry": 0.78, "isotope": "17O", "quadrupole_coupling_size_MHz": 2.04, "highest_NQR_line_MHz": 0.56}}}, "ground_state": {"method": "r²SCAN", "program": "dft", "energy_above_hull_meV_per_atom": 110, "magnetic_order": "ferromagnetic", "kind_of_order_is_decided_in_this_method": false}, "notes_on_the_results": {"notes": ["Among the atoms of B, Vzz lies along 2 different directions.", "By Löwdin's projections, B's p orbital along the axis of Vzz holds 0.54 electrons, and the two across it 0.64 each on average. These counts move charge from anions to cations, so they compare only between sites with like neighbours, and to about 0.03 electron. In our tests an imbalance of under 0.2 electron followed the gradient poorly."]}, "run_times": {"this_property": ["r²SCAN single point with electric field gradients (20 atoms, 144 k-points, spin-polarised): 32 s on 16 vCPUs (AMD EPYC).", "r²SCAN single point (20 atoms, 144 k-points, spin-polarised): 29 s on 16 vCPUs (AMD EPYC).", "Together these used 16 vCPU-minutes."]}}